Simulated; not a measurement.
{"formula": "KCr(SO4)2", "space_group": "P-3", "property": "relaxed structure and formation energy", "method": {"name": "r²SCAN+U (U = 1 eV on Cr)", "program": "dft", "known_error": "On oxides and halides with a U in our tests, it missed measured formation enthalpies by 0.03 eV per atom and volumes by 1% on average. Its competing phases and elements may have used any of our builds. Put on one zero, their energies agreed within 0.13 meV per atom in nine of ten, but about one magnetic run in fifty ended in another state."}, "notes": ["The hull is built from a list of measured and predicted phases of these elements, in the same method. Most of those were relaxed by a learned potential and then loosely by DFT, which in a few left the potential's cell as it was.", "The energies of the metals with a U, and of O₂, F₂ and Cl₂, each have a shift that is fitted to measured formation enthalpies.", "A label such as O1 counts that element's sites, in the structure's order.", "The formation energy is relative to bcc K, Cr's fitted energy, orthorhombic S₈ and O₂'s fitted energy.", "In our tests on oxides, the gap in r²SCAN with a U missed measured ones by 0.5 eV on average, and was about as often too wide as too narrow.", "r²SCAN+U can choose the wrong magnetic order, or give one to a crystal that really has none."], "caution": "Some of these results are doubtful; see the notes after them.", "structure": {"cell": {"a": 4.769, "c": 8.029}, "sites": [["K", "1a", 0, 0, 0], ["Cr", "1b", 0, 0, 0.5], ["S", "2d", "1/3", "2/3", 0.2898], ["O", "2d", "1/3", "2/3", 0.1093], ["O", "6g", 0.0594, 0.3561, 0.352]], "relaxed_in": "r²SCAN+U (U = 1 eV on Cr)", "before_relaxation": {"source": "a calculated one from the Open Quantum Materials Database", "space_group": "P-3", "cell": {"a": 4.704, "c": 7.9}, "sites": [["K", "1a", 0, 0, 0], ["Cr", "1b", 0, 0, 0.5], ["S", "2d", "1/3", "2/3", 0.283], ["O", "2d", "1/3", "2/3", 0.0988], ["O", "6g", 0.0453, 0.3567, 0.3465]]}}, "values": {"formation_energy_eV_per_atom": -1.929, "energy_above_hull_meV_per_atom": 0, "band_gap_eV": 3.46, "gap_is_direct": false, "least_direct_gap_eV": 3.49, "density_g_per_cm3": 2.97, "volume_Å3_per_atom": 13.18, "magnetic_order": "ferromagnetic", "kind_of_order_is_decided_in_this_method": false, "net_moment_μB_per_formula_unit": 3.0, "dimensions_of_bonding": 3, "is_polar": false, "nearest_neighbours_Å": {"S–O": 1.45, "Cr–O": 1.97, "K–O": 2.89}, "neighbours": {"K": "12 O (6 at 2.89 and 6 at 3.24 Å)", "Cr": "6 O at 1.97 Å [CrO₆ octahedron]", "S": "4 O (1 at 1.45 and 3 at 1.49 Å)", "O1": "1 S at 1.45 Å and 3 K at 2.89 Å", "O2": "1 S at 1.49 Å, 1 Cr at 1.97 Å (S–O–Cr 137°) and 1 K at 3.24 Å"}, "shortest_distances_of_other_pairs_Å": {"K–S": 3.61}, "lowest_mixture_of_other_formulas": [{"formula": "Cr2(SO4)3", "space_group": "R-3", "share_of_atoms": 0.708, "formation_energy_eV_per_atom": -1.794}, {"formula": "K2SO4", "space_group": "Pnma", "share_of_atoms": 0.292, "formation_energy_eV_per_atom": -2.132, "structure_is_from": "the Materials Project"}], "energy_above_that_mixture_meV_per_atom": -37}, "measured": ["Measured on CrK(SO4)2 (phase not stated): formation enthalpy -2351 kJ/mol, or -2.031 eV/atom (298 K).", "Measured on KCr(SO4)2 (phase not stated): formation enthalpy -562 kcal/mol (298 K).", "Measured on KCr(SO4)2 (trigonal): formation enthalpy -2352 kJ/mol.", "Measured: saturation moment per atom 0.25 μB (powder, 1.8 K, magnetisation against field)."], "notes_on_the_results": {"notes": ["DFT reaches this structure both by itself and after a learned potential has taken the relaxation's first steps. No distortion of lower symmetry was looked for, except any that an order of spins or orbitals brings, so the crystal may be unstable against one.", "Through its 6 O, Cr shares corners with 6 S. Through its 4 O, S shares corners with 3 Cr. That count leaves out K.", "Another structure of this formula, one from Alexandria in space group C2/m, is level with the crystal, and its volume is about 2% larger.", "The magnetic order is undecided, since the lowest states are too close to rank with confidence.", "Occupations of the d shells' natural orbitals, out of 1 for each spin, with U = 1 eV on Cr: Cr, majority 0.98 × 3, 0.27 × 2 and minority 0.22 × 2, 0.10, 0.07 × 2.", "The band gap is indirect, from a point near k = (0.67, −0.33, 0.47) to a point near k = (0.22, 0.02, 0.33). Both edges of the gap belong to the majority spin. The least direct gap within one spin lies at L. Here k is in the reciprocal axes of the conventional cell."]}, "run_times": {"relaxation_and_ground_state": ["r²SCAN+U single point, 7 runs: from 5 s (12 atoms, 75 k-points, light settings) to 12 s (12 atoms, 144 k-points, spin-polarised, light settings) on 4 vCPUs (AMD EPYC), summing to 59 s.", "r²SCAN+U single point, 7 runs (spin-polarised): from 5 s (24 atoms, 36 k-points, light settings) to 77 s (48 atoms, 128 k-points) on 16 vCPUs (AMD EPYC), summing to 2.3 min.", "r²SCAN+U relaxation (12 atoms, 75 k-points, spin-polarised, 8 steps): 9 s on 16 vCPUs (AMD EPYC).", "r²SCAN+U relaxation (12 atoms, 48 k-points, spin-polarised, 6 steps): 13 s on 4 vCPUs (AMD EPYC).", "r²SCAN+U single point with band energies, 2 runs (12 atoms, 8×8×8 k-mesh, spin-polarised): 11 s (bands at 61 k-points) and 14 s (bands at 97 k-points) on 16 vCPUs (AMD EPYC).", "Together these used 50 vCPU-minutes."]}}